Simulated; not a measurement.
{"formula": "Li4CeCu3F12", "space_group": "Im-3", "property": "magnetic ground state among collinear orders", "method": {"name": "r²SCAN+U (U = 1 eV on Ce)", "program": "dft", "known_error": "On oxides and halides of Ce and uranium we have tested it on only two measured magnets, which are too few to give its error."}, "notes": ["The moments are spins alone, and a site's is that within a sphere whose radius is about 0.4 of its atom's shortest bond.", "The electrons with a U may settle in several states, and this is the lowest that a search found in this cell. The moment on Ce is the spin alone, without the orbital moment, which opposes the spin and is usually larger."], "caution": "Some of these results are doubtful; see the notes after them.", "structure": {"cell": {"a": 7.413}, "sites": [["Li", "8c", 0.25, 0.25, 0.25], ["Ce", "2a", 0, 0, 0], ["Cu", "6b", 0, 0.5, 0.5], ["F", "24g", 0, 0.1732, 0.2987]], "relaxed_in": "r²SCAN+U (U = 1 eV on Ce)", "starting_structure": "a calculated one from the Alexandria database"}, "values": {"magnetic_order": "ferromagnetic", "kind_of_order_is_decided_in_this_method": false, "net_moment_μB_per_formula_unit": 3.0, "magnetisation_T": 0.17, "site_moments_μB": {"Ce": 0.96, "Cu": 0.55}, "spin_polarisation_at_fermi_level_percent": -100, "whole_band_gap_of_the_insulating_spin_eV": 2.09, "list_of_orders": [{"order": "spins opposed in all of the Cu–Cu pairs at 3.71 Å and none of the Ce–Cu pairs at 3.71 Å", "energy_meV_per_magnetic_atom": -0.1}, {"order": "parallel spins", "energy_meV_per_magnetic_atom": 0}, {"order": "Ce opposed to Cu (spins opposed in none of the Cu–Cu pairs at 3.71 Å and all of the Ce–Cu pairs at 3.71 Å)", "energy_meV_per_magnetic_atom": 0.0}]}, "ground_state": {"method": "r²SCAN+U", "program": "dft", "energy_above_hull_meV_per_atom": 27}, "notes_on_the_results": {"notes": ["By their coarse meshes of k-points, the list's energies can be several meV off.", "The polarisation is averaged over about 0.1 eV, and is negative since it favours the minority spin.", "The magnetic order is undecided, since the lowest states are too close to rank with confidence. One of them has opposed spins and no net moment, and the values are for another.", "This is the lowest state found from 17 collinear starts. The list's distances and energies, per Ce or Cu atom, are from rougher runs with fewer k-points, on the structure relaxed from parallel spins. With the full k-points, and relaxed only where that promised a gain, the best other state lies within 0.1 meV per Ce or Cu atom of it. The list leaves out further states, from +0.1 up.", "The ground state's Fermi level lies less than 0.1 eV above a gap of about 0.4 eV, with 1 electron between them for every 20 atoms, and less than 0.1 eV below a gap of about 1.6 eV, with 2 holes between them for every 20 atoms. It is a half-metal, with its gap in the majority spin.", "The crystal comes out as a metal with its U, which suits insulators: a U favours moments, and an order of charges or orbitals that would open a gap can be missed."]}}